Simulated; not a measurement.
{"step": "Ni(CO)* → Ni* + CO*", "covered_by": "CO*, 6 in the cell, or 5.7 a nm²", "face": "δ-Ni₂Si(100)", "about": "Part of a network of reactions for the thermal atomic layer deposition of Ni2Si on itself. The slab was cut from the crystal at rev-vdW-DF2's lattice (a = 5.016, b = 3.715, c = 7.040 Å), and is 6.9 Å thick, with its lowest 44% of atoms held and Ni outermost. In rev-vdW-DF2 it had the lowest surface energy, by only 1 to 3%, of 57 endings of 9 low-index faces that aren't polar, each in its smallest cell, at chemical potentials midway between those of the film's equilibria with its two neighbouring solids. In rev-vdW-DF2's tests of this slab with Cl, CO and an adatom, a finer k-mesh than the energies' moved an energy of adsorption by up to 0.007 eV (0.5%), a wider cell (where the site was the same) by 0.009 eV (0.7%), and more held layers by 0.07 eV (5.0%), where the percentages are of those energies' mean size. The film is taken to be this form of the crystal, though it may grow in another, or be amorphous.", "method": "Plane-wave PAW DFT in our DFT code. rev-vdW-DF2 made the structures and vibrations, from starts that learned potentials proposed, and r²SCAN+rVV10, optB88-vdW and RPBE are single points on those structures. optB88-vdW is close kin to rev-vdW-DF2, so their agreement shows little. RPBE has no dispersion, so it binds large fragments too weakly, to the slab and to each other. A star marks what is adsorbed. Energies are electronic, with no zero-point energy unless they say so. PET-MAD ran with D3 dispersion. The slab is Ni48Si24, with its lowest 32 atoms held, in a cell of 1.05 nm² by 22.5 Å, with a dipole correction. Its k-mesh is 2×2 shifted for structures and 3×3 for energies, which are extrapolated from a Gaussian smearing of 0.2 eV. Each energy had a search for lower electronic states. rev-vdW-DF2's also tested for a magnet, and the other methods have spin only where it found one. In a bond or a structure the slab's atoms are marked (s) and the layer's (l), and z is from the slab's highest atom under the layer alone. Atoms count as bonded within 1.22 times the sum of their covalent radii plus 0.1 Å, and hollows of different stacking aren't told apart. Wavenumbers are with the slab held still, so by the reduced mass the stretch of a bond to one of its atoms is too low, by up to about half where that atom is much the lighter. The layer is held still too, so the stretch of a heavy atom's bond to one of its light atoms can be several times too low. The layer's copies are spectators, and whatever the equation names is added to them. Every structure has that same count, which stay whole on the slab but are arranged anew, and its energy is taken against the layer alone, as its own search arranged it, which needn't be the lowest way. What is added can squeeze the spectators into the rest of a small cell, which can cost more than on a wide face at this coverage. Only a metal atom that is added, bare or in a complex, may bond to spectators, and not if one of its ligands is their like. Any other bond to one counts as another species, and so as another step. Whether such a layer would form, or last at a process's temperature, isn't tested here. Each reactant and product is at its lowest found, in a cell of its own with the whole layer.", "the_layer_alone_in_rev-vdW-DF2": {"copies_by_their_bonds": {"C to 1 Ni": 6}}, "search": "The learned potential PET-MAD began 18 scans and 40 guesses with the bonds half made, tried tops in 96 further arrangements of the spectators, and refined the lowest. DFT tried 3 of its lowest paths, and a lower one may exist. Moves between sites, of the spectators too, are taken to be faster than the step.", "known_errors": ["Against 15 barriers of small molecules on Ru, Rh, Ir and NiAl, derived from measurements (three are those of functionals that match molecular beams, one of them RPBE), the mean absolute error was 0.41 eV (46% of the mean size) in rev-vdW-DF2, 0.50 (55%) in r²SCAN+rVV10, 0.35 (39%) in optB88-vdW and 0.16 (18%) in RPBE. On average rev-vdW-DF2 put the 7 from the gas 0.56 eV (77%) too low, the 5 splittings on the surface 0.29 eV (31%) too low and the 3 recombinations 0.28 eV (22%) too high. In rev-vdW-DF2, 29 differences between them of over 0.2 eV (0.87 on average) were 58% off, and 86% had the right sign. So rev-vdW-DF2 missed our pass mark (0.2 eV and 25%, with differences under 50% off and 85% right in sign). RPBE met it. Trends between faces are barely tested. No measured case had a halogen, a precursor or a large ligand, or was on Mo or a silicide.", "In all 26 whole reactions that were checked against tabulated enthalpies (of metal halides, carbonyls and RuO₄), all four methods put the way from the gaseous precursor to the film too far uphill, by a mean 1.6 to 1.9 eV a molecule (47% to 57% of the mean size). Their spread doesn't show this error, and how it's shared among the steps is unknown.", "That check is of clean faces. Among spectators only two values were checked, water's binding among O on Ru and CO's barrier to burning among O on Rh (with 0.44 of a layer, against the measured 0.5), and the mean absolute error was 0.18 eV (20% of the mean size) in rev-vdW-DF2, 0.33 (37%) in r²SCAN+rVV10, 0.18 (21%) in optB88-vdW and 0.27 (30%) in RPBE. These are too few for a pass.", "A lower arrangement may exist. A fragment that is no step's reactant has seldom had such a start.", "Of 161 random states and tops on covered faces, a search twice as long from another seed found one lower by over 0.1 eV for 29 (18%), by 1.12 eV at most, and only a higher one for 25. It found one for 1 of the 2 that had none.", "In 14 random cases with no spin in the narrower cells, VASP's r²SCAN+rVV10 gave the saddles' heights over their two ends within 0.008 eV of this program's on average (1.0% of their mean size), and 0.04 eV at worst."], "outcome": "On the lowest proposed path DFT found no saddle, and its products relaxed straight back to the reactants. The path may rise further, so the barrier is a lower bound for it. The top is no stationary point: DFT relaxed it with its reacting coordinates held where PET-MAD's path was highest, and with springs on any other bond within the adsorbate that was about to part.", "top_above_the_reactants_eV": {"covered": {"rev-vdW-DF2": 0.86, "r²SCAN+rVV10": 0.98, "optB88-vdW": 0.82, "RPBE": 0.9, "range": "0.16 eV, 18% of their mean size (0.16 eV without RPBE)"}, "clean": {"rev-vdW-DF2": 0.47, "r²SCAN+rVV10": 0.45, "optB88-vdW": 0.52, "RPBE": 0.52}}, "rates": {"about": "By transition-state theory, at kT/h over the highest in free energy of the top and the two sides, with no tunnelling, diffusion or count of equivalent paths. Where two fragments meet, a constant is per site, and is to be multiplied by both coverages. The adsorbate's atoms vibrate harmonically on a rigid slab, with imaginary modes and those under 50 cm⁻¹ raised to that, which understates the entropy of what is loosely bound. They leave out the layer's own vibrations and the entropy of its arrangements. The products apart have no energy here, so no rise to them is counted.", "°C": [200, 300, 400], "forward": {"rev-vdW-DF2_zero_point_change_to_the_top_eV": -0.01, "rev-vdW-DF2_prefactor_over_the_top_at_300_°C_per_s": "9.2e+11", "log10_rate_constant_per_s": {"rev-vdW-DF2": [2.9, 4.4, 5.6], "r²SCAN+rVV10": [1.7, 3.5, 4.7], "optB88-vdW": [3.3, 4.8, 5.9], "RPBE": [2.5, 4.2, 5.3], "range": [1.6, 1.3, 1.2], "range_without_RPBE": [1.6, 1.3, 1.2]}}}, "in_rev-vdW-DF2": {"apart": {"Ni(CO)*": "Ni to 3 Ni and 3 Si", "CO*": "C to 1 Ni"}, "along_the_path": {"before": {"eV_against_the_top_on_the_structures_mesh": -0.58, "parting_Ni1–C2_Å": 1.89, "bonded": "Ni to 4 Ni and 2 Si; C to 1 Ni"}, "top": {"eV_against_the_top_on_the_structures_mesh": 0.0, "parting_Ni1–C2_Å": 3.64, "bonded": "Ni to 4 Ni and 2 Si; C to 1 Ni"}}, "at_the_top": {"bonds_to_the_slab_Å": {"Ni1–Si(s)": [2.18, 2.33], "Ni1–Ni(s)": [2.4, 2.47, 2.63, 2.78], "C2–Ni(s)": [1.79]}, "own_bonds_Å": {"C2–O3": 1.15}, "bader_charge_e": -0.3, "bader_charges_e": {"Ni1": -0.12, "C2": 0.92, "O3": -1.1}, "work_function_eV": {"the_layer_alone": 5.7, "with_it": 5.66}, "wavenumbers_cm-1": "88 99 103 177 216 362 377 383 1996", "to_the_nearest_spectators_Å": ["C2–C(l) 3.04", "O3–C(l) 3.15", "Ni1–C(l) 3.41"], "structure_Å": "Ni1 0.00 0.00 0.26; C2 0.67 -3.34 1.54; O3 0.93 -3.75 2.59; Ni(s) -0.37 -0.93 -1.92; Ni(s) 1.30 1.15 -1.50; Si(s) -0.99 1.63 -0.80; Si(s) 1.80 -1.08 -0.74; Ni(s) -2.43 -0.17 -0.73; Ni(s) 0.29 -2.74 -0.10; C(l) -1.94 -4.89 1.75; C(l) 3.42 -5.18 1.30; C(l) 0.40 3.03 1.78"}}, "notes": ["Ni* is bonded to a spectator, which the reactant and the top weren't allowed to be. So the two sides aren't alike, and no energy or rate is taken from the products."], "notes_on_the_results": {"doubts": ["The top, with the layer, moves an atom of the slab by about 0.76 Å, so it doesn't simply lie on the face as that was cut."]}, "run_times": ["a search for a fragment's layers with the learned potential PET-MAD (112 atoms): 4,357 s on 16 vCPUs (AMD EPYC).", "anneals by molecular dynamics, and relaxations with a learned potential, and not DFT (84 atoms): 110 s on one shared H100.", "relaxations with a learned potential, and not DFT (84 atoms): 2 s on one shared H100.", "rev-vdW-DF2 relaxation of a slab in our DFT code, 5 runs (84 atoms): 62 to 246 s each on 16 vCPUs (AMD EPYC).", "rev-vdW-DF2 single point on a slab in our DFT code, with a search for lower electronic states, 3 runs (84 to 87 atoms): 34 to 367 s each on 16 vCPUs (AMD EPYC).", "a search for a fragment's poses with the learned potential PET-MAD (75 atoms): 442 s on 16 vCPUs (AMD EPYC).", "a search for a step's saddles with the learned potential PET-MAD, 2 runs (75 to 87 atoms): 1,588 to 2,548 s each on 16 vCPUs (AMD EPYC).", "a search for a fragment's poses among spectators with the learned potential PET-MAD (87 atoms): 368 s on 16 vCPUs (AMD EPYC).", "rev-vdW-DF2 search for a saddle and its ends in our DFT code, with the learned potential PET-MAD choosing the steps (87 atoms): 3,056 s on 16 vCPUs (Intel Xeon).", "r²SCAN+rVV10 single point on a slab in our DFT code, with a search for lower electronic states, 2 runs (84 to 87 atoms): 196 to 208 s each on 16 vCPUs (AMD EPYC, Intel Xeon).", "optB88-vdW single point on a slab in our DFT code, with a search for lower electronic states, 2 runs (84 to 87 atoms): 51 to 62 s each on 16 vCPUs (AMD EPYC).", "RPBE single point on a slab in our DFT code, with a search for lower electronic states, 2 runs (84 to 87 atoms): 42 to 55 s each on 16 vCPUs (AMD EPYC, Intel Xeon).", "rev-vdW-DF2 force constants of an adsorbate by finite differences in our DFT code (87 atoms): 476 s on 16 vCPUs (Intel Xeon)."]}